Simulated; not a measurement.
{"formula": "Ba3InRhO6", "space_group": "R-3c", "property": "dielectric response", "method": {"name": "r²SCAN perturbation theory, at 0 K", "program": "dft", "known_error": "In our tests against measurements, in r²SCAN, electronic permittivities under 5, in transition metals' compounds, were typically 10% off (4 crystals), and static ones under 20 were 4% off (85, mostly measured at room temperature)."}, "notes": ["The indices and the reflectance, at normal incidence, hold well below the gap and above the vibrations, and the polarisability is by Clausius and Mossotti's relation. A single permittivity is a mean over directions, and the single index and the reflectance follow from the mean electronic permittivity. The principal indices are listed lowest first, and the birefringence is their spread.", "Tensors have x along a and y in the plane of a and b, and a Born tensor is that of the atom at its site's listed position, with a row for each direction of the field.", "The listed frequencies are harmonic, at Γ and transverse, with each degenerate set given once. Stability away from Γ wasn't calculated.", "The remaining notes are on the crystal's structure and ground state.", "The gap of an oxide of Zn, Cd, In or tetravalent Sn in r²SCAN is often half the real one."], "values": {"static_permittivity": 14.5, "electronic_permittivity": 4.84, "ionic_permittivity": 9.61, "refractive_index": 2.2, "principal_refractive_indices": [2.131, 2.131, 2.332], "birefringence": 0.202, "reflectance_below_the_gap": 0.141, "electronic_polarisability_Å3_per_formula_unit": 23.2, "static_permittivity_tensor": [[14.1, 0, 0], [0, 14.1, 0], [0, 0, 15.2]], "electronic_permittivity_tensor": [[4.54, 0, 0], [0, 4.54, 0], [0, 0, 5.44]], "born_charges_e": [{"site": "Ba", "mean": 2.89, "tensor": [[2.98, 0, 0], [0, 3.26, 0.38], [0, 0.3, 2.43]]}, {"site": "In", "mean": 2.98, "tensor": [[2.1, 0, 0], [0, 2.1, 0], [0, 0, 4.73]]}, {"site": "Rh", "mean": 1.62, "tensor": [[1.17, 0.01, 0], [-0.01, 1.17, 0], [0, 0, 2.51]]}, {"site": "O", "mean": -2.21, "tensor": [[-1.84, 0.42, -0.19], [0.35, -2.37, 0.37], [-0.2, 0.38, -2.42]]}], "infrared_active_frequencies_cm-1": [91, 91, 101, 125, 146, 152, 165, 251, 264, 309, 349, 373, 386, 428, 444, 452, 491], "permittivity_that_each_adds": [0.41, 0.0, 0.71, 0.0, 2.95, 0.14, 1.76, 1.18, 0.08, 0.06, 0.33, 0.22, 0.08, 0.88, 0.0, 0.23, 0.56], "other_optical_frequencies_cm-1": [85, 87, 91, 99, 125, 129, 135, 160, 190, 211, 211, 223, 250, 274, 279, 352, 367, 394, 445, 461, 487, 503, 509, 520, 546], "highest_polar_longitudinal_frequency_cm-1": 564}, "structure": {"cell": {"a": 10.16, "c": 11.635}, "sites": [["Ba", "18e", 0.3678, 0, 0.25], ["In", "6a", 0, 0, 0.25], ["Rh", "6b", 0, 0, 0], ["O", "36f", 0.018, 0.1647, 0.3843]], "relaxed_in": "r²SCAN", "starting_structure": "a guess, made by putting other elements into another crystal's structure, and relaxing or resizing it with learned potentials"}, "ground_state": {"method": "r²SCAN", "program": "dft", "energy_above_hull_meV_per_atom": 0, "magnetic_order": "none"}, "notes_on_the_results": {"notes": ["Of the 9.61 that the ions add to the mean permittivity, 2.95 comes from the vibration at 146 cm⁻¹ (kinetic energy 42% Ba, 34% In, 13% Rh and 11% O), 1.76 from that at 165 cm⁻¹ (42% Rh, 36% In and 13% O) and 1.18 from that at 251 cm⁻¹ (47% In, 31% O and 21% Rh). The lowest vibration that adds 0.1 or more is at 91 cm⁻¹ (83% Ba and 11% In), and adds 0.41. The polar vibrations' mean frequency, weighted by what each adds and taken over inverse squares, is 163 cm⁻¹.", "The lowest optical vibration's kinetic energy is 93% Ba, and the highest one's 100% O.", "The structure's symmetry forbids piezoelectricity."]}, "run_times": {"this_property": ["r²SCAN DFPT Γ-point phonons, permittivity and Born charges with their ground state (22 atoms, 54 k-points, further k-points of its own for the field's response): 50 s on 16 vCPUs (AMD EPYC)."]}}